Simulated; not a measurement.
{"formula": "Sc2CrAgC", "space_group": "P4/mmm", "property": "magnetic ground state among collinear orders", "method": {"name": "r²SCAN", "program": "dft", "known_error": "On metals of V to Ni other than oxides and halides in our tests, it told rightly whether a magnet has a net moment or is an antiferromagnet in 82 of 96, made strong magnets' net moments 14% too large on average, and gave moments to 13 of 22 that have no magnetic order. Its competing phases and elements may have used any of our builds. Put on one zero, their energies agreed within 0.13 meV per atom in nine of ten, but about one magnetic run in fifty ended in another state."}, "notes": ["The moments are spins alone, and a site's is that within a sphere whose radius is about 0.4 of its atom's shortest bond.", "The polarisation is averaged over about 0.1 eV.", "Moments that are too large can reverse the polarisation's sign, as they do in iron.", "r²SCAN puts the magnetic metals Cr, Fe and Co too low in energy beside many of their compounds, so one that has been made can seem unstable, most of all where that element is among its competing phases.", "In our tests r²SCAN made most magnetic metals' net moments too large, a few by over half. A weak moment can be several times too large, and even a large one may not be real."], "caution": "Some of these results are doubtful; see the notes after them.", "values": {"magnetic_order": "ferromagnetic", "kind_of_order_is_decided_in_this_method": true, "net_moment_μB_per_formula_unit": 2.47, "magnetisation_T": 0.35, "site_moments_μB": {"Sc": -0.04, "Cr": 2.21, "C": -0.17}, "spin_polarisation_at_fermi_level_percent": 10, "list_of_orders": [{"order": "parallel spins", "energy_meV_per_magnetic_atom": 0}, {"order": "spins opposed in none of the Cr–Cr pairs at 3.87 Å and 1/4 at 4.61 Å", "energy_meV_per_magnetic_atom": 46}, {"order": "spins opposed in none of the Cr–Cr pairs at 3.87 Å and all at 4.61 Å", "energy_meV_per_magnetic_atom": 84}, {"order": "spins opposed in none of the Cr–Cr pairs at 3.87 Å and half at 4.61 Å", "energy_meV_per_magnetic_atom": 91}, {"order": "spins opposed in all of the Cr–Cr pairs at 3.87 Å and half at 4.61 Å", "energy_meV_per_magnetic_atom": 139}]}, "structure": {"cell": {"a": 4.606, "c": 3.867}, "sites": [["Sc", "2e", 0, 0.5, 0.5], ["Cr", "1a", 0, 0, 0], ["Ag", "1c", 0.5, 0.5, 0], ["C", "1b", 0, 0, 0.5]], "relaxed_in": "r²SCAN", "starting_structure": "a calculated one from the Alexandria database"}, "ground_state": {"method": "r²SCAN", "program": "dft", "energy_above_hull_meV_per_atom": 58}, "notes_on_the_results": {"notes": ["By their coarse meshes of k-points, the list's energies can be several meV off.", "This is the lowest state found from eight collinear starts. The list's distances and energies, per Cr, are from rougher runs with fewer k-points, on the structure relaxed from parallel spins. With the two compared states relaxed and with the full k-points, the best other state of short period (spins opposed in all of the pairs at 3.87 Å and half at 4.61 Å) lies 64 meV per Cr higher. An order that turns over less often, as with two layers up and two down, or unevenly, as with one spin in four, lies closer to parallel spins, at +46 meV per Cr in the rougher runs, but isn't counted as the best other state. The list leaves out further states, from +183 up.", "The best other state, which lay at +139 meV per Cr in the rougher runs, has relaxed into a structure that differs from the ground state's by a strain of up to 3.6%. A start with parallel spins that is relaxed from there reaches no clearly lower form."]}}